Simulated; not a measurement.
{"formula": "Ag2HgSnSe3S", "space_group": "Cm", "property": "spin–orbit splittings at the band edges", "method": {"name": "r²SCAN with spin–orbit coupling", "program": "dft", "known_error": "In our tests on 11 semiconductors with no atom heavier than tellurium, r²SCAN's split-off energies were typically 5% under the measured ones (in Carrier and Wei, arXiv:cond-mat/0403409), while its gaps are usually too narrow, and its spin splittings have had only one test against measurement (Sakano et al., arXiv:1205.3005)."}, "notes": ["The bands, and so the gap, were made self-consistent with spin–orbit coupling, with no atom moved.", "Coordinates of k are in the reciprocal axes of the conventional cell.", "The remaining notes are on the crystal's structure and ground state.", "The ground state's two gaps alone don't show whether spin–orbit coupling has inverted the bands.", "r²SCAN+rVV10 puts Cu's and Ag's filled d levels too high, so such a compound's gap is typically 0.6 to 1.1 eV too narrow, and can close."], "caution": "Some of these results are doubtful; see the notes after them.", "values": {"r²SCAN_gap_without_the_coupling_eV": 0.14, "r²SCAN_gap_with_the_coupling_eV": 0.11, "valence_top_at": "near k = (0, 0.03, 0)", "conduction_bottom_at": "near k = (0, 0.01, 0)", "valence_spin_splitting_meV": 51, "valence_spin_splitting_coefficient_α_eV_Å": 1.8, "conduction_spin_splitting_meV": 13, "conduction_spin_splitting_coefficient_α_eV_Å": 1.2}, "structure": {"cell": {"a": 8.327, "b": 8.425, "c": 7.347, "beta": 124.24}, "sites": [["Ag", "4b", 0, 0.2289, 0], ["Hg", "2a", 0.5323, 0, 0.483], ["Sn", "2a", 1.0214, 0, 0.4844], ["Se", "2a", 0.6492, 0, 0.2161], ["Se", "4b", 0.1242, 0.242, 0.7357], ["S", "2a", 0.1463, 0, 0.2558]], "relaxed_in": "r²SCAN+rVV10", "starting_structure": "a calculated one from the Open Quantum Materials Database"}, "ground_state": {"method": "r²SCAN+rVV10", "program": "dft", "energy_above_hull_meV_per_atom": 24, "magnetic_order": "none"}, "notes_on_the_results": {"notes": ["r²SCAN's gap with the coupling, 0.11 eV, is well under HSE06's with spin–orbit coupling, 0.54, which can make the spin splittings many times too large.", "Without the coupling, the valence edge at Γ has three levels within 250 meV. With it, the second pair of levels there lies 105 meV lower than the first, and the third 271 meV lower. The closest fit to one threefold level has a split-off energy of 89 meV. That doesn't count as a value, since unrelated levels can fit an energy so far under their spread by chance.", "Without the coupling, the conduction edge isn't a threefold level that lies clear of the other bands, so it gets no split-off energy.", "Spins at the valence edge: the band's two branches lie 51 meV apart. The edge lies 0.019 Å⁻¹ from Γ, where time reversal makes them meet, and 17 meV higher than the band there. Near Γ they part by 2αk, with a linear coefficient α of 1.79 eV Å along [0 1 0], 0.38 along [2 0 3], and next to nothing at right angles to both. The spins keep mostly to one axis, roughly along [0 0 1]. Their component along it makes up 97% of their squared length, with each direction of k weighted by its splitting squared.", "Spins at the conduction edge: the band's two branches lie 13 meV apart. The edge lies 0.006 Å⁻¹ from Γ, where time reversal makes them meet, and 4.1 meV lower than the band there. Near Γ they part by 2αk, with a linear coefficient α of 1.17 eV Å along [0 1 0], 0.83 roughly along [1 0 1], and next to nothing at right angles to both. The spins circle round the point at right angles to k, in Rashba's pattern. Their component along any one axis makes up at most 68% of their squared length, with each direction of k weighted by its splitting squared."]}, "run_times": {"this_property": ["r²SCAN single point, 2 runs (8 atoms): 9 s (45 k-points) and 22 s (180 k-points) on 4 vCPUs (AMD EPYC).", "r²SCAN single point with band energies (8 atoms, 120 k-points, bands at 172 k-points): 15 s on 16 vCPUs (AMD EPYC).", "r²SCAN single point with band energies (8 atoms, 120 k-points, bands at 5 k-points): 18 s on 4 vCPUs (AMD EPYC).", "r²SCAN+SOC single point with band energies (8 atoms, 75 k-points, with a search for the band edges): 3.0 min on 16 vCPUs (AMD EPYC).", "Together these used 56 vCPU-minutes."]}}